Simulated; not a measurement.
{"formula": "ZnSc2O4", "space_group": "Fd-3m", "property": "surface energy and band edges", "of": {"face": "(1 1 1)", "termination": "half a plane of Sc, with Zn at 0.63 Å beneath it as cut"}, "method": {"name": "r²SCAN on a slab, with HSE06 for the band edges that are marked so", "program": "dft", "known_error": "In our tests on ten faces, ionisation energies were on average 0.4 eV off in HSE06 and 0.8 in r²SCAN, and up to 1.1 and 1.7 too low (MgO), and seven faces' affinities 0.3 and 0.4 eV off on average, and up to 0.9 and 1.2; the surface energy is untested."}, "notes": ["The band edges are the crystal's own, and leave out the face's states in the gap.", "The cut leaves half of one plane on each side, and a face that ends in a whole plane can have very different values.", "The cut breaks 9.1 Sc–O (2.11 Å) and 6.1 Zn–O (2.02 Å) bonds per nm², for the two new faces together.", "The slab is bare and stoichiometric. A learned potential (PET-OMat) chose its cut and starting positions, from which r²SCAN relaxed it, with its middle held. A reconstruction may have been missed.", "The remaining notes are on the crystal's structure and ground state.", "The gap in r²SCAN is typically 20 to 30% too narrow, by our tests."], "values": {"surface_energy_J_per_m2": 1.56, "ionisation_energy_eV": 4.44, "electron_affinity_eV": 0.78, "ionisation_energy_hse06_eV": 5.12, "electron_affinity_hse06_eV": 0.24, "gap_at_face_eV": 2.42, "filled_surface_states_above_valence_top_eV": 0.14, "empty_surface_states_below_conduction_bottom_eV": 1.1, "tensile_surface_stress_averaged_over_directions_N_per_m": -1.8, "outer_atoms_move_out_from_slab_middle_A": {"Sc": -0.14}}, "structure": {"origin_choice": 2, "cell": {"a": 8.727}, "sites": [["Zn", "8a", 0.125, 0.125, 0.125], ["Sc", "16d", 0.5, 0.5, 0.5], ["O", "32e", 0.2587, 0.2587, 0.2587]], "relaxed_in": "r²SCAN", "starting_structure": "a calculated one from the Open Quantum Materials Database", "slab": {"atoms": 112, "thickness_A": 20.2, "surface_cell": {"a": 6.17, "b": 10.69, "gamma": 90.0}}}, "ground_state": {"method": "r²SCAN", "program": "dft", "energy_above_hull_meV_per_atom": 41, "magnetic_order": "none"}, "run_times": {"this_property": ["The learned potential PET-OMat, first guess at the structure, which DFT may not use (14 atoms): 18 s on 4 vCPUs (AMD EPYC).", "The learned potential PET-OMat, screening and relaxations of candidate slabs, 3 runs (at most 128 atoms): from 3.1 min (1 face) to 7.8 min (8 faces) on 16 vCPUs (AMD EPYC), summing to 18 min.", "r²SCAN relaxation in a fixed cell, 2 runs (84 atoms, cell with vacuum): 2.1 min (4 k-points, 5 steps) and 2.2 min (6 k-points, 6 steps) on 4 vCPUs (Intel Xeon 6975P-C).", "r²SCAN single point, 5 runs: from 8 s (14 atoms, 80 k-points) to 78 s (84 atoms, 8 k-points, cell with vacuum) on 4 vCPUs (AMD EPYC), summing to 2.8 min.", "r²SCAN relaxation in a fixed cell, 4 runs (cell with vacuum): from 39 s (112 atoms, 6 k-points, 4 steps) to 2.4 min (168 atoms, 4 k-points, 9 steps) on 16 vCPUs (AMD EPYC), summing to 5.1 min.", "r²SCAN single point, 8 runs (cell with vacuum): from 20 s (84 atoms, 4 k-points) to 3.8 min (84 atoms, 54 k-points) on 16 vCPUs (AMD EPYC), summing to 8.3 min.", "r²SCAN single point, 2 runs: 21 s (28 atoms, 40 k-points) and 2.2 min (14 atoms, 1,350 k-points) on 4 vCPUs (AMD EPYC).", "r²SCAN single point with band energies, 3 runs (cell with vacuum): from 87 s (112 atoms, 8 k-points, bands at 14 k-points) to 3.3 min (168 atoms, 4 k-points, bands at 14 k-points) on 16 vCPUs (AMD EPYC), summing to 6.7 min.", "r²SCAN single point with band energies, 2 runs (14 atoms, bands at 1 k-point): 4 s (3×3×3 k-mesh) and 5 s (4×4×4 k-mesh) on 4 vCPUs (AMD EPYC).", "HSE06 single point, 3 runs: from 6 s (14 atoms, 3×3×3 k-mesh) to 2.4 min (84 atoms, 4 k-points, cell with vacuum) on 16 vCPUs (AMD EPYC), summing to 4.3 min.", "Together these used 12 vCPU-hours.", "These runs were for 4 cuts of its faces together."]}}